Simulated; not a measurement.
{"material": "amorphous Ga₄₀Sn₄₀In₂₀ oxide", "nominal_atomic_percent": {"Ga": 14.81, "In": 7.41, "O": 62.96, "Sn": 14.81}, "how_its_cells_were_made": "The learned potential PET-MAD-S 1.6 cooled 6 melts of about 99 atoms (starting temperature 3200 to 4300 K) at 71 to 94 K/ps, with its pressure corrected to DFT's, to 45% of their starting temperature, and then to 300 K in a few ps. VASP, in r²SCAN+rVV10 without spin, then relaxed each glass's atoms and volume at 0 K. Springs kept the hot anions from pairing. So fast a quench leaves more disorder than a real glass has, and the composition may really crystallise or unmix.", "cell": "Number 2 of 6. One cell's values scatter about the glass's.", "atoms_in_the_cell": {"Ga": 14, "In": 8, "O": 63, "Sn": 15}, "structure": {"method": "A learned potential's quench, last relaxed in r²SCAN+rVV10 by our DFT code.", "cubic_cell_side_angstrom": 10.868, "positions_angstrom": {"Ga": [[3.73, 4.97, 0.31], [9.52, 6.16, 0.82], [5.54, 2.88, 7.8], [9.47, 9.62, 10.18], [7.26, 7.43, 10.85], [3.45, 1.25, 6.49], [5.94, 3.47, 4.89], [1.35, 6.8, 10.5], [10.66, 7.94, 7.74], [2.19, 3.7, 2.69], [6.4, 4.27, 10.68], [1.13, 1.67, 4.82], [6.57, 5.68, 2.9], [6.82, 10.37, 1.21]], "In": [[9.51, 3.59, 3.18], [0.34, 3.93, 10.61], [4.24, 8.59, 10.45], [0.99, 8.9, 1.72], [1.89, 9.57, 5.13], [10.55, 5.52, 5.73], [5.93, 2.75, 2.04], [2.49, 7.1, 7.3]], "O": [[5.02, 7.21, 3.12], [10.2, 2.05, 10.41], [1.21, 7.67, 8.89], [1.98, 8.25, 3.47], [2.36, 4.9, 4.38], [4.55, 10.19, 3.06], [9.75, 3.55, 5.41], [9.48, 6.57, 7.26], [0.09, 10.2, 0.21], [6.14, 8.77, 0.56], [8.91, 1.05, 8.0], [7.38, 6.72, 4.36], [10.11, 6.07, 3.87], [1.84, 2.39, 6.39], [7.49, 2.91, 0.47], [0.85, 8.06, 6.23], [2.54, 8.05, 0.49], [4.28, 8.0, 8.19], [5.68, 4.84, 1.48], [0.28, 7.02, 1.13], [10.04, 4.48, 1.44], [6.0, 1.85, 3.92], [7.39, 10.32, 3.04], [6.16, 4.41, 8.82], [5.64, 0.9, 1.01], [8.05, 6.83, 1.94], [1.44, 2.76, 1.09], [6.27, 6.16, 6.68], [4.4, 3.08, 6.05], [3.91, 2.0, 8.28], [0.74, 2.95, 3.61], [6.9, 9.71, 8.0], [9.75, 9.42, 8.3], [2.82, 5.31, 1.92], [2.75, 0.72, 4.57], [7.09, 7.12, 8.97], [5.79, 9.08, 5.54], [8.26, 0.79, 5.47], [6.36, 1.72, 9.08], [5.28, 5.05, 4.29], [9.62, 1.38, 2.55], [1.36, 0.06, 2.45], [4.71, 6.38, 10.34], [10.27, 5.66, 9.86], [8.18, 10.83, 10.79], [9.01, 7.95, 10.65], [3.66, 5.34, 7.66], [8.82, 3.64, 8.44], [8.91, 9.12, 5.23], [3.73, 2.62, 2.68], [2.08, 5.11, 10.25], [6.86, 3.17, 6.46], [1.22, 5.26, 6.97], [7.45, 3.95, 3.34], [4.6, 10.31, 9.36], [9.94, 9.14, 2.8], [3.54, 7.25, 5.44], [7.81, 5.54, 10.71], [0.12, 0.15, 5.07], [5.29, 0.62, 6.27], [3.04, 0.55, 0.43], [3.05, 10.22, 6.82], [4.58, 3.32, 10.77]], "Sn": [[5.86, 10.79, 4.41], [5.01, 9.79, 7.42], [8.93, 7.64, 3.65], [3.31, 0.69, 2.41], [5.57, 7.09, 5.13], [8.24, 1.82, 9.84], [0.25, 1.13, 1.12], [4.5, 1.31, 10.13], [8.68, 2.53, 6.69], [9.32, 10.75, 3.89], [8.53, 5.63, 8.77], [3.14, 6.6, 3.49], [8.42, 10.16, 6.94], [5.34, 6.22, 8.38], [2.76, 4.21, 6.25]]}}, "density": {"method": "The volume that VASP's r²SCAN+rVV10 gave after the learned potential's quench.", "known_error": "It was 4% from the measured density (root mean square) in 45 oxide glasses and dense films.", "g_per_cm3": 6.06}, "thermal_conductivity": {"method": "Calculated by the harmonic theory of Allen and Feldman, in r²SCAN+rVV10 without spin, by our plane-wave PAW DFT code. That relaxed the cell's atoms again at its volume, to 0.003 eV/Å, and found its force constants by perturbation theory, at 500 eV and Γ. They were interpolated to 4×4×4 wavevectors, with the long-ranged forces of the Born charges. A mode's diffusivity sums its couplings to the others by the heat flux, and we gave that sum's delta function a Gaussian's standard deviation of 1.1 meV, which is four spacings of the lower half of the modes. The modes have Bose–Einstein statistics, and the structure is frozen at every temperature. Anharmonicity, the long free paths of sound waves, any electrons' heat and a film's interfaces are left out.", "known_error": "It usually reads low, and it failed its check on films. For about 55 bulk oxide glasses at room temperature, it gave a median 0.8 of the measured value, and 0.65 to 1.1 for eight in ten. About a quarter of those were measured as diffusivities, which we multiplied by our own heat capacities. For 19 oxide and nitride films the median was 0.8 too, but that range was 0.5 to 1.6, and it predicted the changes between one laboratory's films no better than assuming none. In–Zn and In–Ga–Zn oxides read 0.45 to 0.75, and no oxide of Hf or Zr could be checked. Other temperatures are nearly unchecked, and the cold values can be much lower still, as Si₃N₄'s was at 100 K.", "at_300_k_w_per_m_k": 0.766, "along_x_y_and_z_at_300_k_w_per_m_k": [0.701, 0.823, 0.774], "by_temperature_w_per_m_k": {"100 K": 0.42, "150 K": 0.557, "200 K": 0.652, "250 K": 0.719, "300 K": 0.766, "400 K": 0.824, "500 K": 0.856, "600 K": 0.875}}, "dielectric_response": {"method": "Perturbation theory in r²SCAN+rVV10 by our DFT code, on a shifted 2×2×2 mesh, with the ions' part from the harmonic modes at Γ. One soft mode can dominate that part in a cell.", "known_error": "These weren't themselves checked against measurements. In 356 oxide cells both constants were a median 2% above those of a method in VASP, whose static constant erred by about 25% against measured oxides. That one was 1.6 to 1.8 times too high for five of nine films with much La or Zr, and only 0.4 to 0.6 of the four highest measured constants, those of Nb₂O₅, SrTa₂O₆, LaLuO₃ and a bismuth borate.", "electronic_dielectric_constant": 4.02, "static_dielectric_constant": 13.4, "mean_born_charges_e": {"Ga": 3.04, "In": 3.3, "O": -2.03, "Sn": 3.95}}, "run_times": ["r²SCAN+rVV10 relaxation, perturbation theory with a field and Allen–Feldman sums in our DFT code (100 atoms): 698 s on 16 vCPUs (AMD EPYC)."]}